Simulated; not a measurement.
{"formula": "Rb2Na2CmO4", "space_group": "C2/m", "property": "effective masses", "method": {"name": "r²SCAN without spin–orbit coupling or phonons, as the bare bands' conductivity masses, averaged over each edge's carriers at 300 K", "program": "The DFT code and BoltzTraP2 26.3.1"}, "notes": ["A carrier's mass is the harmonic mean over directions.", "The distance to the next band is the least at one k-point, among the states within 0.1 eV of the edge.", "The masses are averaged over magnetic domains.", "The moments are held in their order, which a real crystal may have lost at 300 K. Another order, even of nearly the same energy, can halve or double a heavy mass.", "Values are capped at 50 mₑ. A heavier mass is only rough, and the interpolation's noise can make it far too light.", "In reality an actinide's 5f bands are much changed by spin–orbit coupling and by correlation, which are left out, so the figures for any edge that is made of them are only a rough guide.", "The remaining notes are on the crystal's structure and ground state.", "Nearly all the compounds of Cm from which the hull is built are copies of like elements' compounds, so a missing competing phase is likelier than usual.", "A partly filled 5f shell has several states in r²SCAN, and a calculation can end in one that is up to 0.1 eV per atom above the lowest, with another gap and another ranking of the magnetic orders.", "The ground state's moments on curium are the spins alone, without the orbital moments that spin–orbit coupling brings. The real moments on curium, and their order, may be quite different, or they may vanish.", "r²SCAN puts the filled 5f levels of curium too high and the empty ones too low, so the real gap may be much wider than r²SCAN's, as it was by 1.5 to 2 eV in our tests of three dioxides.", "r²SCAN can choose the wrong magnetic order, or give one to a crystal that really has none."], "caution": "Some of these results are doubtful; see the notes after them.", "values": {"electron_mass_mₑ": 5.6, "electron_masses_by_direction_mₑ": {"at 21° from the normal to the ab plane": 2.4, "along [10−1]": 13, "along b": 25}, "electron_density_of_states_mass_mₑ": 8.4, "effective_density_of_conduction_states_at_300_K_per_cm3": 6.1e+20, "distance_to_the_next_conduction_band_of_its_spin_eV": 1.3, "hole_mass_mₑ": 6.7, "hole_masses_by_direction_mₑ": {"along b": 2.3, "at 8° from a": "over 50", "at 8° from the normal to the ab plane": "over 50"}, "hole_density_of_states_mass_mₑ": 14, "effective_density_of_valence_states_at_300_K_per_cm3": 1.3e+21, "distance_to_the_next_valence_band_of_its_spin_eV": 0.22}, "structure": {"cell": {"a": 13.098, "b": 3.689, "c": 8.985, "beta": 129.92}, "sites": [["Rb", "4i", 0.1717, 0, 0.7798], ["Na", "4i", 0.3553, 0, 0.6191], ["Cm", "2a", 0, 0, 0], ["O", "4i", 0.1905, 0, 0.2839], ["O", "4i", 0.4372, 0, 0.0971]], "relaxed_in": "r²SCAN", "starting_structure": "a guess, made by putting other elements into another crystal's structure, with its cell estimated from like compounds, by learned potentials and a fit to DFT's volumes"}, "ground_state": {"method": "r²SCAN", "program": "dft", "energy_above_hull_meV_per_atom": 4, "magnetic_order": "antiferromagnetic"}, "notes_on_the_results": {"notes": ["Holes: 2.34 mₑ along b, 63 at 8° from a and 210 at 8° from the normal to the ab plane, with a harmonic mean of 6.70. Their density-of-states mass, with all bands and valleys, is 13.9 mₑ. At the edge's own wavevector, the next band of its spin lies 0.55 eV lower. Among the states within 0.1 eV of the edge, that vertical distance falls to about 0.22 eV.", "The gap of these bands, 0.49 eV, is well under HSE06's, 1.64, so their edges may be other states than the real ones, or have other shapes.", "The magnetic cell is twice as large as the crystal's primitive cell. That folds the bands, so the next band can be the same one, brought from another wavevector."], "on_the_method": {"known_error": "We have no test on magnets or on bands as narrow as its electrons' and holes', whose masses depend strongly on the functional, and whose real carriers often hop as small polarons."}}, "run_times": {"this_property": ["r²SCAN single point with band energies, 5 runs (18 atoms, 144 k-points, spin-polarised): from 24 s (bands at 2 k-points) to 2.5 min (bands at 320 k-points) on 16 vCPUs, summing to 6.5 min.", "BoltzTraP2, band interpolation and Boltzmann transport (18 atoms, 6 bands, 343 irreducible k-points): 5 s on 4 vCPUs (AMD EPYC).", "Together these used 1.7 vCPU-hours."]}}